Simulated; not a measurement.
{"formula": "GdCu2O4", "space_group": "C2/c", "property": "magnetic ordering temperature, exchange couplings and magnons", "method": {"name": "r²SCAN fit to collinear orders' energies, with a classical Monte Carlo", "program": "The DFT code and UppASD 6.0.2", "known_error": "On insulators in our tests, it came within a quarter of the measured ordering temperature for 8 of 17, and was mostly too high."}, "notes": ["The couplings are from the energies of collinear orders, with the relaxed crystal held. 26 runs were made, in cells of up to 28 atoms. The k-meshes have 60 to 125 points.", "The Curie–Weiss temperature is much rougher than an ordering temperature, and can have the wrong sign where couplings compete.", "An element's sites are numbered as they come in the structure.", "The remaining notes are on the crystal's structure and ground state.", "r²SCAN can choose the wrong magnetic order, or give one to a crystal that really has none."], "caution": "Some of these results are doubtful; see the notes after them.", "values": {"neel_temperature_K": null}, "structure": {"cell": {"a": 7.931, "b": 9.605, "c": 5.661, "beta": 133.77}, "sites": [["Gd", "4e", 0, 0.3754, 0.25], ["Cu", "4a", 0, 0, 0], ["Cu", "4c", 0.25, 0.25, 0], ["O", "8f", 0.1521, 0.1779, 0.1896], ["O", "8f", 0.2145, 0.4245, 0.102]], "relaxed_in": "r²SCAN", "starting_structure": "a calculated one from the Materials Project"}, "ground_state": {"method": "r²SCAN", "program": "dft", "energy_above_hull_meV_per_atom": 0, "magnetic_order": "antiferromagnetic"}, "notes_on_the_results": {"notes": ["The fit is too poor for any of the figures below to be given as a value. Such a misfit comes from couplings of more than two spins, from orbitals that are filled differently in different orders, or from longer couplings than could be fitted.", "They are fitted to E = −Σ J e·e over pairs of unit vectors, so a positive J favours parallel spins. There are 7 couplings, out to 5.2 Å, which take in those of longer bonds. Of the couplings, 5 are too small to tell from none, and taken as none. The fit misses the energies by 1.3 meV per spin, where those energies span 7.3 meV per spin. The spins are Gd 7.0 and Cu1 1.0 μB, by the orders' net moments.", "The chief couplings in meV, each with the first atom's number of such neighbours and how their spins lie: Cu1–Cu1 −2.21 (2 at 2.83 Å, opposed); Gd–Cu1 +1.68 (2 at 3.45 Å, half opposed).", "All of one atom's couplings add up to: Gd 0.00, Cu1 +4.43 meV. In such a sum each counts as positive where it favours this order. In the model, parallel spins lie 0.54 meV per spin above this order, with the structure held.", "Cooled in UppASD, the model ends in a spiral or canted state, 1.7 meV per spin below this order. That gain is 60.2% of the cooled state's energy. In that state the Gd–Cu1 pairs at 3.45 Å that are opposed in this order have a mean cosine of +1.00. The gain is under twice what the fit misses its own energies by, so it doesn't show which state is really lower.", "In a classical Monte Carlo (UppASD) the cooled state orders at 8.9 K, against 24 K in mean field. That state isn't the collinear order that was calculated. Its layers or chains are hardly coupled, or their couplings cancel, and a lone layer or chain of such spins never quite orders. So the Monte Carlo's figure is only an estimate: the temperature at which the order spreads across the finite sample that was simulated, or across one of its layers. Whether and where the real crystal orders would depend on its anisotropy and on quantum fluctuations, which are left out. The Curie–Weiss temperature is +3.3 K.", "With the same couplings, quantum spins that all had one S would have mean-field and Curie–Weiss temperatures (S + 1)/S times as large as these classical ones. But the model's moments differ in size, and if the real spins do too, no such factor holds.", "The remaining notes are on the crystal's structure and ground state.", "Without a U, the gap in r²SCAN of a compound with moments on an open d shell can be several times too narrow."]}, "run_times": {"this_property": ["r²SCAN single point, 23 runs (spin-polarised): from 17 s (14 atoms, 5×5×5 k-mesh) to 1.9 min (28 atoms, 75 k-points) on 16 vCPUs, summing to 25 min.", "r²SCAN single point, 3 runs (14 atoms, 5×5×5 k-mesh, spin-polarised): 97 s to 3.2 min each on 4 vCPUs (Intel Xeon), summing to 6.6 min.", "UppASD, classical Heisenberg Monte Carlo temperature scan with the model's ground state (4 spins and 6 couplings per cell, supercells of some thousands of spins): 4.6 min on 16 vCPUs (AMD EPYC).", "Together these used 8.3 vCPU-hours."]}}